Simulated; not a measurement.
{"formula": "CdZnSe2", "space_group": "R3m", "property": "point defect", "of": {"defect": "Se on Zn's site"}, "method": {"name": "HSE06 supercell at one k-point, with the atoms held where r²SCAN+rVV10 left them after a search in PBEsol, and corrected for its size", "program": "VASP 6.6.1, with our DFT code for the band gap and the permittivities, and pydefect 0.10.1 for the correction"}, "notes": ["Charges from +4 to −2 were calculated, in a supercell of 48 atoms whose images lie 11.0 Å apart. There, at one mean-value k-point, away from Γ, VASP relaxed 27 defect structures with PBEsol, and then, with r²SCAN+rVV10, the best at each charge that the defect held. A relaxation stops, often at its first step in the second functional, once it is predicted to gain under 4 meV more in the first or 8 meV in the second, and that gain is counted. One that runs out of steps may have up to 50 meV left. The size correction (after Kumagai and Oba) uses a static permittivity of 9.6 to 10.0 by axis.", "Only the nearest neighbours are listed, so longer bonds may be left out.", "The remaining notes are on the crystal's structure and ground state.", "The gap in r²SCAN+rVV10 is typically 20 to 30% too narrow, by our tests."], "caution": "Some of these results are doubtful; see the notes after them.", "structure": {"cell": {"a": 4.135, "c": 20.51}, "sites": [["Cd", "3a", 0, 0, 0], ["Zn", "3a", 0, 0, 0.4974], ["Se", "3a", 0, 0, 0.1282], ["Se", "3a", 0, 0, 0.6161]], "relaxed_in": "r²SCAN+rVV10", "starting_structure": "a calculated one from the Materials Project"}, "values": {"host_band_gap_eV": 1.73, "stable_charges": [1, 0, -2], "further_charges_may_be_stable": true, "transition_levels": [{"charges": "+1/0", "above_valence_band_eV": 0.32, "below_conduction_band_eV": 1.41}, {"charges": "0/-2", "above_valence_band_eV": 1.56, "below_conduction_band_eV": 0.17}]}, "ground_state": {"method": "r²SCAN+rVV10", "program": "our DFT code", "energy_above_hull_meV_per_atom": 27, "magnetic_order": "none"}, "notes_on_the_results": {"notes": ["VASP then ran HSE06 on five of the defect's structures and on the perfect cell, with the atoms held. Those are the states that were stable in r²SCAN or might become so, and the hybrid hasn't tested any other charge. The valence-band top is the perfect cell's highest level, moved by r²SCAN's step from its k-point to the true top, and the gap of 1.7 eV is HSE06's by our DFT code.", "As the Fermi level rises through the gap, the defect's charge goes from +1 to 0, then −2. (+1/0) lies 0.32 eV above the valence-band top and 1.41 eV below the conduction-band bottom. (0/−2) lies 1.56 eV above the valence-band top and 0.17 eV below the conduction-band bottom. It takes more than one electron at once, but there the charge −1 lies 0.00 eV higher, so near that a negative U isn't shown.", "Counting from the valence-band top, the study from r²SCAN+rVV10's energies, in the same gap, has (+1/0) at 0.34 eV; (0/−1) at 1.41 eV; (−1/−2) at 1.46 eV.", "At a charge of +1, with one unpaired electron and 81% of the atoms' spin on two Se, it has 3 Se at 2.45 to 2.62 Å, where Zn had 4 Se at 2.43 to 2.50 Å (of which 1 Se is now 3.15 Å away), and lies 0.6 Å off the site. At a charge of 0, it has 3 Se at 2.48 to 2.61 Å, where Zn had 4 Se at 2.43 to 2.50 Å (of which 1 Se is now 3.43 Å away), and lies 0.9 Å off the site. At a charge of −2, it has 2 Se at 2.49 to 2.95 Å, 1 Zn at 2.65 Å and 1 Cd at 2.73 Å, where Zn had 4 Se at 2.43 to 2.50 Å (of which 2 Se are now 3.42 to 3.66 Å away), and lies 1.6 Å off the site, and one Se atom has moved 1.3 Å away from the defect's site.", "That near the conduction-band bottom, and at so high a charge, (0/−2) may not lie in the gap at all, given the error of the correction for the cell's size.", "The remaining notes are on the crystal's structure and ground state.", "Another structure of this formula, one built by analogy in space group I-42d, lies 23 meV per atom below the crystal."], "on_the_method": {"known_error": "This sort of defect wasn't checked systematically, but donors' levels deeper than 0.1 eV were 0.3 eV from measured ones on average, and anion vacancies' 0.5 eV."}}, "run_times": {"this_property": ["Our DFT code, r²SCAN single point, 2 runs (4 atoms): 5 s (108 k-points) and 7 s (392 k-points) on 4 vCPUs (AMD EPYC).", "Our DFT code, r²SCAN single point with band energies, 2 runs (4 atoms, 108 k-points): 4 s (bands at 3 k-points) and 7 s (bands at 68 k-points) on 4 vCPUs (AMD EPYC).", "Our DFT code, HSE06 single point (4 atoms, 196 k-points): 29 s on 16 vCPUs (Intel Xeon).", "Our DFT code, r²SCAN single point with band energies (4 atoms, 196 k-points, bands at 4 k-points): 8 s on 4 vCPUs (Intel Xeon).", "Our DFT code, r²SCAN DFPT Γ-point phonons, permittivity and Born charges with their ground state (4 atoms, 256 k-points, 864-point k-mesh for the density and further k-points of its own for the field's response): 17 s on 16 vCPUs (AMD EPYC).", "pydefect, finite-size charge corrections, 29 runs: 2 to 3 s each on 4 vCPUs (AMD EPYC), summing to 65 s.", "Its runs, timed or not, include those on the perfect crystal, and the semilocal search for the defect's structures."]}}